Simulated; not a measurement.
{"step": "ZrBr* → Zr* + Br*", "face": "ZrSi₂(021)", "about": "Part of a network of reactions for the thermal atomic layer deposition of ZrSi2 on itself. The slab was cut from the crystal at rev-vdW-DF2's lattice (a = 3.698, b = 14.789, c = 3.674 Å), and is 8.9 Å thick, with its lowest 56% of atoms held and Si outermost. In rev-vdW-DF2 it had the lowest surface energy, by only 2.8%, of 36 endings of 9 low-index faces that aren't polar, each in its smallest cell, at chemical potentials midway between those of the film's equilibria with its two neighbouring solids. In rev-vdW-DF2's tests of this slab with Cl, CO and an adatom, a finer k-mesh than the energies' moved an energy of adsorption by up to 0.02 eV (1.3%), a wider cell (where the site was the same) by 0.03 eV (2.3%), and more held layers by 0.10 eV (7.1%), where the percentages are of those energies' mean size. By rev-vdW-DF2's static energies this ending would take up more Si even at the film's Si-poor limit, so a lone fragment here binds to a face that would probably be partly covered.", "method": "Plane-wave PAW DFT in our DFT code. rev-vdW-DF2 made the structures and vibrations, from starts that learned potentials proposed, and r²SCAN+rVV10, optB88-vdW and RPBE are single points on those structures. optB88-vdW is close kin to rev-vdW-DF2, so their agreement shows little, and RPBE has no dispersion, so it binds large fragments too weakly. A star marks what is adsorbed. Each fragment is alone in its cell on a clean face, where a film that grows is crowded and rough. Energies are electronic, with no zero-point energy unless they say so. The slab is Zr18Si36, with its lowest 30 atoms held, in a cell of 0.92 nm² by 25 Å, with a dipole correction. Its k-mesh is 2×2 shifted for structures and 3×3 for energies, which are extrapolated from a Gaussian smearing of 0.2 eV. Each energy had a search for lower electronic states. rev-vdW-DF2's also tested for a magnet, and the other methods have spin only where it found one. Wavenumbers are with the slab held still, so by the reduced mass the stretch of a bond to one of its atoms is too low, by up to about half where that atom is much the lighter. Reactants and products are each at their lowest found, and apart, from runs that aren't among those timed here. Atoms count as bonded within 1.22 times the sum of their covalent radii plus 0.1 Å, and hollows of different stacking aren't told apart.", "search": "The learned potential PET-MAD began 18 scans and 40 guesses with the bonds half made, and refined the lowest, which it also tried at 24 other places. Another learned potential climbed from 32 copies of the lowest tops. DFT tried 2 of the lowest paths, and a lower one may exist. Moves between sites and conformers are taken to be faster than the step. One calculator jumped between all these structures, which is the likely cause of any warning on its trajectory's energy.", "known_errors": ["Against 15 barriers of small molecules on Ru, Rh, Ir and NiAl, derived from measurements (three are those of functionals that match molecular beams, one of them RPBE), the mean absolute error was 0.41 eV (46% of the mean size) in rev-vdW-DF2, 0.50 (55%) in r²SCAN+rVV10, 0.35 (39%) in optB88-vdW and 0.16 (18%) in RPBE. On average rev-vdW-DF2 put the 7 from the gas 0.56 eV (77%) too low, the 5 splittings on the surface 0.29 eV (31%) too low and the 3 recombinations 0.28 eV (22%) too high. In rev-vdW-DF2, 29 differences between them of over 0.2 eV (0.87 on average) were 58% off, and 86% had the right sign. So rev-vdW-DF2 missed our pass mark (0.2 eV and 25%, with differences under 50% off and 85% right in sign). RPBE met it. Trends between faces are barely tested. No measured case had a halogen, a precursor or a large ligand, or was on Mo or a silicide.", "In all 26 whole reactions that were checked against tabulated enthalpies (of metal halides, carbonyls and RuO₄), all four methods put the way from the gaseous precursor to the film too far uphill, by a mean 1.6 to 1.9 eV a molecule (47% to 57% of the mean size). Their spread doesn't show this error, and how it's shared among the steps is unknown.", "A random 162 steps were searched again on PET-MAD alone, about three times as hard and from another seed. In rev-vdW-DF2 its top was over 0.1 eV lower (about 14% of a typical barrier) in 24, and that much higher in 11. Only 10 of the lower ones were converged saddles that lead to the products, and those were at most 0.5 eV lower.", "As a test of the program alone, VASP made r²SCAN+rVV10 single points on the same structures for 1099 steps of smaller fragments without spin. Its barriers differed from our DFT code's by a mean 0.004 eV (0.6% of their mean size), and by at most 0.03."], "outcome": "The top is a saddle that was converged on DFT's forces, with a negative curvature along its mode. DFT relaxations from its two sides gave the structures before and after it. Those could stop at 0.05 eV/Å, so either may be a shelf and no true minimum.", "top_above_the_reactants_eV": {"rev-vdW-DF2": 1.1, "r²SCAN+rVV10": 1.26, "optB88-vdW": 1.17, "RPBE": 1.42, "range": "0.32 eV, 26% of their mean size (0.16 eV without RPBE)"}, "reaction_energy_eV": {"rev-vdW-DF2": 0.58, "r²SCAN+rVV10": 0.59, "optB88-vdW": 0.66, "RPBE": 0.82, "range": "0.24 eV, 36% of their mean size (0.08 eV without RPBE)", "signs": "agree"}, "rates": {"about": "By transition-state theory, at kT/h over the highest in free energy of the top and the two sides, with no tunnelling, diffusion or count of equivalent paths. Where two fragments meet, a constant is per site, and is to be multiplied by both coverages. The adsorbate's atoms vibrate harmonically on a rigid slab, with imaginary modes and those under 50 cm⁻¹ raised to that, which understates the entropy of what is loosely bound.", "°C": [200, 300, 400], "forward": {"rev-vdW-DF2_zero_point_change_to_the_top_eV": -0.01, "rev-vdW-DF2_prefactor_over_the_top_at_300_°C_per_s": "1.7e+12", "log10_rate_constant_per_s": {"rev-vdW-DF2": [0.6, 2.6, 4.1], "r²SCAN+rVV10": [-1.1, 1.2, 2.9], "optB88-vdW": [-0.1, 2.1, 3.6], "RPBE": [-2.8, -0.1, 1.7], "range": [3.4, 2.7, 2.4], "range_without_RPBE": [1.7, 1.4, 1.2]}}, "backward": {"rev-vdW-DF2_zero_point_change_to_the_top_eV": -0.01, "rev-vdW-DF2_prefactor_over_the_top_at_300_°C_per_s": "3.4e+12", "log10_rate_constant_per_s": {"rev-vdW-DF2": [7.1, 8.0, 8.7], "r²SCAN+rVV10": [5.5, 6.8, 7.6], "optB88-vdW": [7.2, 8.1, 8.8], "RPBE": [6.2, 7.3, 8.1], "range": [1.7, 1.3, 1.2], "range_without_RPBE": [1.7, 1.3, 1.2]}}}, "in_rev-vdW-DF2": {"apart": {"ZrBr*": "Zr to 4 Si and 2 Zr", "Zr*": "Zr to 4 Si and 3 Zr", "Br*": "Br to 1 Si and 1 Zr"}, "along_the_path": {"before": {"eV_against_the_top_on_the_structures_mesh": -1.13, "parting_Zr1–Br2_Å": 2.51, "bonded": "Zr to 4 Si and 2 Zr"}, "top": {"eV_against_the_top_on_the_structures_mesh": 0.0, "parting_Zr1–Br2_Å": 3.37, "bonded": "Zr to 4 Si and 3 Zr; Br to 1 Si and 2 Zr"}, "after": {"eV_against_the_top_on_the_structures_mesh": -0.14, "parting_Zr1–Br2_Å": 4.04, "bonded": "Zr to 4 Si and 3 Zr; Br to 1 Si and 2 Zr"}}, "at_the_top": {"bonds_to_the_slab_Å": {"Zr1–Si(s)": [2.58, 2.65, 2.74, 3.04], "Zr1–Zr(s)": [2.92, 3.08, 3.85], "Br2–Si(s)": [2.76], "Br2–Zr(s)": [2.83, 3.29]}, "bader_charge_e": 0.47, "bader_charges_e": {"Zr1": 1.06, "Br2": -0.59}, "work_function_eV": {"clean": 4.95, "with_it": 4.23}, "d_band_centre_of_the_bonded_atoms_when_clean_eV": 1.3, "largest_move_of_a_slab_atom_Å": 0.34, "wavenumbers_cm-1": "72i 61 119 128 148 176", "structure_Å": "Zr1 0.00 0.00 0.66; Br2 -2.64 -1.98 1.34; Si(s) 0.55 -0.19 -2.02; Zr(s) 2.82 -1.76 -1.28; Zr(s) -2.15 -0.76 -1.16; Zr(s) 0.02 2.48 -1.17; Si(s) 0.21 -2.32 -0.46; Si(s) 2.28 0.94 -0.31; Si(s) -2.39 1.78 0.05; Zr(s) -4.09 -3.74 -1.02; Si(s) -4.86 -1.01 0.04"}}, "run_times": ["a search for a fragment's poses with the learned potential PET-MAD (56 atoms): 67 s on 16 vCPUs (AMD EPYC).", "a search for a step's saddles with the learned potential PET-MAD (56 atoms): 240 s on 16 vCPUs (AMD EPYC).", "rev-vdW-DF2 search for a saddle and its ends in our DFT code, with the learned potential PET-MAD choosing the steps (56 atoms): 464 s on 16 vCPUs (Intel Xeon).", "rev-vdW-DF2 relaxation of a slab in our DFT code (54 atoms): 18 s on 16 vCPUs (AMD EPYC).", "rev-vdW-DF2 single point on a slab in our DFT code, with a search for lower electronic states, 3 runs (54 to 56 atoms): 11 to 210 s each on 16 vCPUs (AMD EPYC, Intel Xeon).", "r²SCAN+rVV10 single point on a slab in our DFT code, with a search for lower electronic states, 2 runs (54 to 56 atoms): 105 to 145 s each on 16 vCPUs (Intel Xeon).", "optB88-vdW single point on a slab in our DFT code, with a search for lower electronic states, 2 runs (54 to 56 atoms): 41 to 50 s each on 16 vCPUs (Intel Xeon).", "RPBE single point on a slab in our DFT code, with a search for lower electronic states, 2 runs (54 to 56 atoms): 16 to 25 s each on 16 vCPUs (AMD EPYC).", "searches for saddles and their ends with a learned potential, and not DFT (56 atoms): 24 s on one shared H100.", "rev-vdW-DF2 force constants of an adsorbate by finite differences in our DFT code (56 atoms): 172 s on 16 vCPUs (AMD EPYC)."]}